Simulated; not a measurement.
{"formula": "LuH2", "space_group": "Fm-3m", "property": "sound speeds, the Debye temperature, and rough estimates of the thermal conductivity", "method": {"name": "Christoffel's equation for sound, starting from the crystal as relaxed in rVV10", "program": "VASP 6.6.1", "run_in": "rVV10", "by_quantity": ["Debye temperature, longitudinal speed of sound, transverse speed of sound: rVV10, from the elastic constants"], "in_general": "The elastic constants, from strained cells in the ground state's own method, give the speeds and the Debye temperature. Cahill's model gives the conductivity of a glass, and Slack's formula a rough one for the crystal, with no scattering calculated and the anharmonicity guessed from Poisson's ratio. In our test on 51 measured crystals, with r²SCAN's elastic constants, Slack's was typically off by a factor of 2.6, either way. The ground state's own program gives the stresses. Our own scripts fit the elastic constants to them, and apply the published formulas."}, "structure": {"cell": {"a": 5.04}, "sites": [["Lu", "4a", 0, 0, 0], ["H", "8c", 0.25, 0.25, 0.25]], "relaxed_in": "rVV10", "starting_structure": "a measured one from the Crystallography Open Database"}, "values": {"longitudinal_sound_speed_of_a_polycrystal_in_km/s": 4.32, "shear_sound_speed_of_a_polycrystal_in_km/s": 2.53, "Debye_mean_of_the_sound_speeds_in_km/s": 2.79, "highest_sound_speed_in_any_direction_in_km/s": 4.6, "lowest_sound_speed_in_any_direction_in_km/s": 2.1, "acoustic_impedance_of_a_polycrystal_in_MRayl": 39.7, "Debye_temperature_from_the_elastic_constants_in_K": 377, "least_lattice_thermal_conductivity_at_300_K_by_Cahill's_model_in_W/(m_K)": 0.98, "lattice_thermal_conductivity_at_300_K_by_Slack's_formula_in_W/(m_K)": null}, "notes_on_the_results": {"notes": ["Sound, from the elastic constants by VASP's rVV10: in a polycrystal 4.32 km/s lengthwise and 2.53 in shear, from a bulk modulus of 92.9 GPa, a shear modulus of 58.9 GPa and a density of 9.18 g/cm³. Its acoustic impedance is 39.7 MRayl.", "The three waves' speeds in km/s are 4.00, 2.88 and 2.88 along a. Over all directions they range from 2.10 to 4.60.", "Debye temperature: 377 K, from a mean speed of 2.79 km/s, which is over the single crystal's directions and weights the slowest waves most.", "Cahill's model gives 0.98 W/(m K) at 300 K for the conductivity that its lattice would have as a glass, which is roughly the least that it could have.", "In rVV10 it is a metal, whose electrons carry and scatter heat, so Slack's estimate is left out."]}, "run_times": {"this_calculation": ["The learned potential PET-OMat, finite-difference Hessian to precondition DFT's relaxation, 2 runs (3 atoms): 10 s each on 4 vCPUs (AMD EPYC).", "VASP, rVV10 relaxation in a fixed cell for the elastic constants, 2 runs (3 atoms, 21×21×21 k-mesh): 2.0 min (2 steps) and 3.4 min (3 steps) on 16 vCPUs.", "Together these used 88 vCPU-minutes."]}}